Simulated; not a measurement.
{"material": "amorphous SnO₂", "defect": "holes trapped by the film itself, singly and as a closed-shell pair", "method": "These results are calculated by density functional theory, in the hybrid HSE06 unless a key names another functional. The film is modelled by 6 periodic cells, with no surface, which were chosen from 8 for a low energy and a wide gap. First the learned potential PET-MAD-S 1.6 quenched them from the melt at about 60 K/ps, with springs to keep hot anions from pairing. r²SCAN then aged each by keeping whichever of over 100 local disturbances lowered it, and r²SCAN+rVV10 relaxed it to zero stress. Plain r²SCAN then relaxed its atoms once more. Each site is one cell, with the deepest trap that was found in it at each charge. A pair can lie elsewhere than a single carrier, or switch several bonds, so U needn't be one trap's. Our plane-wave PAW DFT code relaxed each charge at fixed volume and spin, first in r²SCAN (500 eV) from distorted starts and from the neighbouring charges' structures, and then in HSE06 (450 eV) from the best of those, at the k-point (¼, ¼, ¼), with Γ too for the band edges. Spin–orbit coupling and zero-point motion are left out. Charged cells have Kumagai and Oba's correction, and vertical levels that of Gake et al., both in our own code, with the film's dielectric constants from perturbation theory in r²SCAN, at Γ in one to three of its cells.", "known_error": "In our tests, mostly on vacancies, H and main-group guests in oxides and nitrides, a site's thermodynamic level in HSE06 moved by 0.05 eV in VASP at the same structures (root mean square), by 0.2 in a cell four times as large, and by 0.2 with 60% more starts, which moved a mean of six sites by 0.1. Most hardly moved, and a few by 1 eV or more. Those starts moved HSE06's vertical levels by 0.4 eV, and formation energies in both HSE06 and r²SCAN by 0.2, apart from two sites in Si₃N₄. Where we compared them, HSE06's gaps of such cells lay from about 1.5 eV under measured ones (SiO₂ and AlN) to about 1 over (Nb₂O₅), so whether a level near an edge is in a real film's gap isn't settled.", "check_against_measurements": "In HSE06, eleven vertical levels in amorphous oxides were 0.9 eV from measured absorption, photoemission and detrapping energies (root mean square), which misses our bar of 0.6, though an absorption also has the attraction that these leave out. The error in a change was 1.2 eV, against 2.1 for predicting none. HSE06's thermodynamic levels in two silicate glasses failed against redox potentials in melts: under 80% of pairs were in order, and changes were worse than predicting none. A melt compensates each charge and these cells don't, and the errors follow the defect's charge, by about 1 eV for each unit.", "definitions": "A level is the Fermi level at which two relaxed charges are equal in energy, whatever barrier lies between them. A vertical level keeps the atoms of its first charge, and has no attraction between electron and hole. Each method's edges are its own highest filled and lowest empty levels of the same cell with nothing added. They can be tail states, and they and the film's own traps can lie on the miscoordinated atoms that a fast quench leaves. U is the level at which a charge gains an electron less that at which it loses one. A carrier counts as spread if under about half of it lies in a sphere of 15 atoms' volume. So small a cell can't hold a shallow, hydrogen-like state. A state with no unpaired electron is spin-restricted. Each method has its own state of each charge, which is the lowest that it found, except that one with a spread carrier has to be 0.7 eV lower to count. Charges that weren't tried can be lower, as the film itself can trap further carriers. A bond is any contact within 0.45 Å of the covalent radii's sum that no third atom bridges at over 80°. An atom's spin or share is that in its Voronoi cell.", "charges_tried": ["+2", "+1", "0"], "site": "2 of 6", "the_host_cells_atoms_by_number_of_bonds_in_r2scan": {"O": {"2": 4, "3": 56, "4": 10}, "Sn": {"5": 3, "6": 23, "7": 9}}, "structure_before_relaxing_made_from_the_r2scan_host": {"lattice_angstrom": [[10.684, 0.079, 0.091], [0.08, 10.885, -0.534], [0.09, -0.547, 10.943]], "positions_angstrom": {"O1": [8.54, 5.95, 9.54], "O2": [9.64, 9.65, 10.54], "O3": [2.0, 9.59, 6.61], "O4": [3.53, 5.63, 8.74], "O5": [5.87, 1.41, 10.62], "O6": [6.85, 0.11, 1.26], "O7": [3.87, 0.98, 1.04], "O8": [8.91, 6.04, 1.43], "O9": [4.25, 3.49, 10.02], "O10": [4.95, 7.93, 4.09], "O11": [1.84, 1.67, 6.07], "O12": [7.99, 8.51, 0.15], "O13": [8.83, 10.23, 6.67], "O14": [2.06, 0.23, 3.37], "O15": [10.3, 2.63, 3.07], "O16": [9.16, 7.64, 7.23], "O17": [1.13, 5.46, -0.35], "O18": [10.37, 3.08, 8.44], "O19": [6.33, 6.54, 7.89], "O20": [7.32, 1.77, 6.34], "O21": [7.61, 7.57, 5.33], "O22": [5.47, 6.43, 10.62], "O23": [8.42, 0.75, 9.79], "O24": [5.09, 8.65, 7.17], "O25": [8.56, 5.65, 3.9], "O26": [0.25, 7.4, 5.25], "O27": [2.28, 2.73, 3.47], "O28": [2.45, 8.67, 4.12], "O29": [8.01, 2.98, 4.08], "O30": [2.71, 10.86, 9.08], "O31": [10.23, 0.19, 2.75], "O32": [5.16, 9.18, 9.87], "O33": [7.83, -0.03, 3.62], "O34": [2.99, 7.88, 9.74], "O35": [8.17, 4.74, 6.55], "O36": [3.17, 7.04, 6.53], "O37": [9.96, 8.47, 2.33], "O38": [4.56, 3.54, 1.83], "O39": [2.04, 3.08, 0.85], "O40": [3.33, 5.92, 1.43], "O41": [6.21, 5.95, 1.94], "O42": [7.56, 8.81, 8.74], "O43": [4.84, 2.38, 5.44], "O44": [2.49, 4.12, 6.51], "O45": [5.7, 3.92, 7.39], "O46": [1.6, 10.46, 0.39], "O47": [0.34, 8.66, 8.39], "O48": [0.48, 5.07, 2.32], "O49": [5.03, 0.73, 3.43], "O50": [10.56, 10.27, 4.71], "O51": [9.55, 3.29, 11.33], "O52": [2.69, 5.81, 3.93], "O53": [1.7, 7.96, 1.78], "O54": [6.39, -0.06, 8.2], "O55": [0.21, 0.35, 8.24], "O56": [5.79, 5.1, 4.61], "O57": [9.85, 1.99, 6.09], "O58": [2.15, 2.53, 8.98], "O59": [0.2, 1.68, 0.08], "O60": [10.86, 7.25, 10.48], "O61": [7.4, 2.97, 1.64], "O62": [6.3, 10.06, 5.16], "O63": [7.15, 8.34, 2.58], "O64": [0.75, 5.83, 7.62], "O65": [4.14, 1.62, 8.04], "O66": [10.81, 4.8, 5.43], "O67": [3.81, -0.05, 5.98], "O68": [7.86, 2.95, 8.66], "O69": [4.33, 9.07, 1.82], "O70": [6.73, 4.84, -0.43], "Sn71": [3.39, 7.47, 2.79], "Sn72": [6.72, -0.47, 10.16], "Sn73": [9.26, 6.26, 5.73], "Sn74": [3.28, 1.38, 4.55], "Sn75": [2.43, 4.4, 2.45], "Sn76": [11.27, 3.11, 10.31], "Sn77": [6.7, 6.65, 3.78], "Sn78": [5.98, 9.79, 3.19], "Sn79": [-0.05, 9.17, 6.4], "Sn80": [3.5, 9.87, 0.16], "Sn81": [9.11, 4.2, 2.53], "Sn82": [7.84, 2.51, 10.61], "Sn83": [1.68, 6.39, 9.24], "Sn84": [3.55, 2.18, -0.57], "Sn85": [7.34, 6.72, 0.41], "Sn86": [6.68, 3.61, 5.5], "Sn87": [8.7, 9.86, 1.45], "Sn88": [0.61, 3.25, 6.6], "Sn89": [1.08, 1.45, 1.98], "Sn90": [4.81, 7.34, 8.83], "Sn91": [10.78, 6.82, 1.3], "Sn92": [2.24, 0.61, 7.71], "Sn93": [4.94, 5.12, 0.56], "Sn94": [7.27, 4.88, 8.37], "Sn95": [0.85, 9.46, 3.05], "Sn96": [3.68, 8.76, 5.74], "Sn97": [0.62, 10.27, 9.58], "Sn98": [3.81, 3.76, 8.0], "Sn99": [8.89, 1.33, 7.81], "Sn100": [5.7, 1.81, 1.82], "Sn101": [1.74, 5.98, 5.78], "Sn102": [5.56, 0.88, 6.69], "Sn103": [9.27, 7.87, 9.33], "Sn104": [7.16, 8.94, 6.75], "Sn105": [9.19, 1.29, 4.32]}}, "gap_in_hse06_ev": 2.18, "gap_in_r2scan_ev": 1.09, "levels": [{"charges": "+2/+1", "above_valence_edge_in_hse06_ev": 1.96, "below_conduction_edge_in_hse06_ev": 0.21, "above_valence_edge_in_r2scan_ev": 0.79}, {"charges": "+1/0", "above_valence_edge_in_hse06_ev": 0.72, "below_conduction_edge_in_hse06_ev": 1.46, "above_valence_edge_in_r2scan_ev": -0.03}, {"charges": "+2/0", "above_valence_edge_in_hse06_ev": 1.34, "below_conduction_edge_in_hse06_ev": 0.83, "above_valence_edge_in_r2scan_ev": 0.38}], "vertical_levels": [{"from_charge": "+1", "to_charge": "0", "above_valence_edge_in_hse06_ev": 1.99, "below_conduction_edge_in_hse06_ev": 0.18}], "u_by_charge_in_hse06_ev": {"+1": -1.24}, "states_in_hse06": [{"charge": "+2", "unpaired_electrons": 0, "carriers": "bound", "lowest_of_the_charges_tried_at_fermi_levels": "below 1.34 eV", "correction_included_in_hse06_ev": 0.44, "new_bonds_between_anions": ["O16–O64 at 1.43 Å"], "trapped_pairs": [{"what": "two holes, in a new bond", "mainly_on": [{"atom": "O16", "bonds": "O at 1.43, Sn at 2.16, Sn at 2.32 Å"}, {"atom": "O64", "bonds": "O at 1.43, Sn at 2.05, Sn at 2.27 Å"}]}], "other_minima": [{"uncorrected_energy_over_this_in_hse06_ev": 0.57, "unpaired_electrons": 0}], "unpaired_electrons_tried_in_either_method": [0], "starts": {"HSE06": 2, "r²SCAN": 16}, "largest_force_ev_per_angstrom": 0.014, "relaxed_positions_of_atoms_that_moved_over_0.15_angstrom": {"O1": [8.38, 6.0, 9.65], "O16": [9.95, 6.38, 7.79], "O21": [7.74, 7.53, 5.58], "O26": [0.11, 7.44, 5.44], "O42": [7.7, 8.76, 8.61], "O44": [2.38, 4.23, 6.65], "O47": [0.12, 8.7, 8.3], "O63": [7.17, 8.33, 2.74], "O64": [0.67, 6.01, 7.7], "Sn79": [0.05, 9.38, 6.33], "Sn83": [1.74, 6.38, 9.41], "Sn104": [7.07, 9.06, 6.7]}}, {"charge": "+1", "unpaired_electrons": 1, "carriers": "bound", "correction_included_in_hse06_ev": 0.14, "atoms_with_most_spin": [{"atom": "O19", "spin": 0.86, "bonds": "Sn at 2.06, Sn at 2.08 Å"}], "other_minima": [{"uncorrected_energy_over_this_in_hse06_ev": 0.12, "unpaired_electrons": 1}, {"uncorrected_energy_over_this_in_hse06_ev": 0.24, "unpaired_electrons": 1}, {"uncorrected_energy_over_this_in_hse06_ev": 0.68, "unpaired_electrons": 1, "carriers": "some spread over the cell"}], "unpaired_electrons_tried_in_either_method": [1], "starts": {"HSE06": 7, "r²SCAN": 9}, "largest_force_ev_per_angstrom": 0.017, "relaxed_positions_of_atoms_that_moved_over_0.15_angstrom": {"Sn94": [7.35, 4.72, 8.4]}}, {"charge": "0", "unpaired_electrons": 0, "lowest_of_the_charges_tried_at_fermi_levels": "above 1.34 eV", "unpaired_electrons_tried_in_either_method": [0], "starts": {"HSE06": 2, "r²SCAN": 2}, "largest_force_ev_per_angstrom": 0.011}]}